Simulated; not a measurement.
{"material": "amorphous SiO₂/largely crystalline HfO₂ with an oxide layer of 75% Nb and 25% Mo", "family": "dipole layers between amorphous silica and largely crystalline hafnia", "design": {"dopant": "Mo", "codopant": "Nb", "share": 75}, "added_cations_1e14_per_cm2": {"Mo": 1.81, "Nb": 5.44}, "method": "Learned potentials made this structure. NEP89 quenched the two films, and PET-MAD relaxed them, and then, with every mass set to 25 u, melted the middle of the stack at 5000 K, held it at 3200 K for 4.5 ps, cooled it to 1400 K in 9 ps and then to 100 K, and relaxed it. r²SCAN at 500 eV (PAW, Γ point, dipole correction) then relaxed it for up to 12 steps, towards 0.12 eV/Å. Atoms tagged 0 stayed where the potentials put them, and those tagged 2 moved as one body. The undoped stacks' and crystalline oxides' values were calculated beforehand in the DFT code, with the same PAW files. A threshold shift is the vacuum step of a blank, which is the same stack with a layer of HfO₂, less this stack's.", "check_against_measurements": "This method missed its check: for six elements, differences between mean shifts were 0.32 V off, where 0.25 was allowed and predicting no change gives 0.44. That supports a large change's direction, and not its size. The other quantities are unchecked. No measured shift was compared for Mo. No measured shift was compared for Nb.", "limits": "There is no silicon channel, gate metal or fixed charge, and the layer was put at the interface by hand. The potentials have no explicit long-range electrostatics. PET-MAD's energies favour large dipoles more than r²SCAN's do, so it probably exaggerates differences between layers. The slab's free faces can set its gap. The melt's height is fixed by an assumed volume for each oxide, which the added thickness mostly repeats.", "note": "This is one small glass. Its step scatters from glass to glass by 0.6 to 1.2 V, depending on the layer, so only the mean of many is a prediction. A state's shares are as the DFT code divides it among the atoms, and another division would give other shares.", "zero_of_the_shifts": "The blank only adds HfO₂ to HfO₂, which should shift nothing, yet its vacuum step lies 0.26 ± 0.05 V from that of the stack with no layer, for an unknown cause. So the zero of these shifts is unsure by about that much, and those from the blank were mostly more negative than the measured ones. This layer's mean shift is negative from the blank and positive from the stack with no layer, so the calculation doesn't show which way it moves a threshold.", "threshold_shift_of_all_cells_V": {"mean": -0.178, "standard_error": 0.065, "cells": 124, "mean_from_the_stack_with_no_layer": 0.084}, "r2SCAN": {"vacuum_step_hafnia_less_silica_eV": -1.134, "slab_gap_eV": 2.256, "highest_filled_state_shares": {"O": 0.93, "Si": 0.07, "Hf": 0.0, "Nb": 0.0, "Mo": 0.0}, "lowest_empty_state_shares": {"O": 0.38, "Si": 0.0, "Hf": 0.04, "Nb": 0.1, "Mo": 0.48}, "threshold_shift_V": -0.415, "largest_force_left_eV_per_angstrom": 0.056, "dopants": {"Mo": {"effective_coordination_number": 4.09, "oxygen_bond_angstrom": 1.811, "share_of_its_oxygens_on_Si": 0.0, "share_of_its_oxygens_on_Hf": 0.6}, "Nb": {"effective_coordination_number": 4.89, "oxygen_bond_angstrom": 1.928, "share_of_its_oxygens_on_Si": 0.3, "share_of_its_oxygens_on_Hf": 0.52}}, "Si_O_Si_bridges": 43, "oxygens_on_one_Si": 9, "O_O_bonds": 0}, "structure_from_the_learned_potentials": {"cell_angstrom": [10.5, 10.5, 30.0], "elements": "O O Si O O O O O O O Si O O O Si Si O O Si Si O O Si Si O O Si O Si Si O Si Si Si Si Si O Si Si O Si O Si O O O O O Si O O O O O O Si O O O O O O O Si O O Si O O O O O Hf O O Hf O O O O O Hf Hf Hf O Hf O O O O Hf O O O Hf O O Hf Hf O O O O O O O Hf O O O Hf Hf Hf O O O O O O O O Hf O O O Hf Hf Hf O Hf O Hf O O Hf O O O O Hf Hf Hf O O Nb Nb O Mo O O Nb O Mo O O O O O O O O O O O O O O Nb Nb O O O Nb", "tags": "01011101001011010000100101111100011100000000010100001111011111011111100021121221221111222221221111221121121221112112212122112112122221121122122111111111111111111111111111111", "positions_angstrom": [[8.918, 8.432, 8.36], [3.391, 0.593, 11.964], [9.775, 1.052, 7.127], [7.942, 1.939, 10.392], [10.462, 6.429, 9.514], [5.924, 0.038, 10.897], [4.837, 8.443, 7.958], [9.458, 6.313, 12.854], [6.283, 1.078, 8.574], [0.777, 1.049, 6.539], [5.835, 6.671, 13.667], [5.702, 6.305, 5.53], [0.882, 0.125, 10.906], [4.693, 6.374, 9.884], [7.134, 6.383, 6.402], [1.845, 0.072, 12.245], [3.78, 4.45, 5.275], [2.109, 9.531, 5.415], [1.842, 8.138, 6.256], [5.511, 2.351, 7.929], [3.83, 3.18, 14.314], [2.535, 3.349, 7.229], [4.111, 5.93, 5.926], [8.866, 3.282, 10.349], [6.579, 3.515, 7.706], [9.288, 8.897, 13.321], [0.495, 1.367, 9.914], [2.674, 6.715, 11.434], [8.59, 7.659, 12.525], [9.429, 7.535, 9.598], [4.159, 5.885, 7.55], [8.142, 3.76, 7.428], [2.794, 3.078, 8.798], [0.379, 2.393, 14.003], [3.436, 5.517, 10.584], [9.292, 4.705, 12.973], [8.94, 2.442, 6.827], [2.239, 0.499, 6.113], [9.228, 8.556, 6.77], [8.087, 7.658, 6.0], [5.133, 6.892, 8.393], [8.111, 5.044, 6.403], [3.501, 2.99, 5.964], [4.367, 2.756, 8.997], [4.866, 2.257, 6.454], [10.345, 2.674, 10.609], [2.849, 6.98, 5.607], [5.034, 6.758, 17.481], [3.508, 9.333, 8.288], [3.264, 0.193, 7.394], [6.653, 6.576, 7.945], [2.259, 8.384, 7.825], [8.664, 8.009, 10.92], [0.131, 3.762, 13.153], [3.933, 4.477, 11.732], [4.392, 10.104, 11.117], [0.204, 7.961, 6.313], [2.599, 4.53, 9.588], [9.429, 1.948, 14.733], [4.234, 7.09, 13.585], [4.517, 8.666, 11.775], [1.112, 1.193, 13.177], [8.663, 4.085, 8.939], [6.427, 1.441, 10.281], [3.534, 9.865, 9.772], [8.53, 4.236, 11.61], [3.301, 7.842, 12.437], [1.903, 1.88, 9.33], [2.113, 8.994, 12.742], [9.102, 10.183, 6.518], [2.8, 1.732, 5.182], [9.939, 0.973, 8.747], [10.26, 7.841, 24.391], [5.089, 9.507, 15.096], [6.771, 1.547, 16.548], [6.76, 2.593, 24.394], [1.516, 0.61, 21.281], [1.513, 3.886, 24.766], [3.26, 1.118, 23.004], [8.205, 5.053, 20.979], [10.258, 9.092, 22.808], [3.26, 2.592, 24.392], [5.824, 1.906, 18.328], [0.052, 7.282, 20.987], [9.066, 0.158, 17.14], [8.669, 4.487, 18.781], [8.51, 1.447, 24.818], [3.26, 6.368, 23.006], [6.761, 6.368, 23.006], [8.508, 9.136, 24.766], [8.51, 5.255, 23.293], [6.374, 6.736, 15.189], [10.261, 6.37, 23.002], [1.509, 1.445, 24.816], [0.016, 1.678, 16.924], [1.466, 5.644, 21.231], [3.462, 8.363, 18.831], [0.017, 1.896, 20.902], [3.26, 7.842, 24.393], [5.01, 1.446, 24.817], [6.721, 4.322, 16.372], [5.924, 5.094, 13.25], [10.259, 1.119, 23.005], [4.815, 5.365, 21.197], [9.491, 8.128, 15.97], [5.01, 6.696, 24.818], [3.431, 6.985, 20.767], [6.759, 9.091, 22.809], [10.259, 3.843, 22.811], [1.696, 8.118, 20.8], [6.357, 4.268, 20.602], [8.796, 10.378, 19.173], [6.761, 7.84, 24.393], [1.939, 2.966, 20.489], [1.643, 3.598, 17.637], [5.006, 3.886, 24.766], [8.506, 3.888, 24.768], [3.278, 5.293, 16.174], [6.76, 1.118, 23.006], [8.592, 6.171, 17.433], [8.512, 6.695, 24.818], [5.01, 0.005, 23.293], [9.426, 8.475, 19.553], [2.193, 1.022, 17.059], [3.26, 3.842, 22.808], [3.343, 1.598, 20.893], [5.07, 9.575, 19.654], [1.509, 0.006, 23.291], [4.875, 0.224, 21.237], [5.01, 5.256, 23.294], [5.009, 9.136, 24.766], [8.508, 0.007, 23.293], [6.76, 3.841, 22.81], [4.912, 2.704, 20.06], [10.116, 7.527, 17.76], [1.508, 9.136, 24.764], [10.404, 1.196, 18.979], [9.165, 3.218, 17.122], [3.26, 9.09, 22.809], [10.26, 2.592, 24.394], [1.402, 4.532, 19.422], [1.509, 5.256, 23.294], [1.509, 6.695, 24.818], [10.12, 3.6, 19.827], [7.718, 2.983, 15.352], [2.993, 3.468, 16.186], [6.992, 7.466, 12.832], [6.252, 9.997, 16.198], [6.534, 2.594, 14.013], [1.245, 2.726, 15.336], [3.147, 6.905, 17.356], [0.978, 9.291, 18.081], [2.565, 9.939, 17.741], [7.566, 10.295, 14.909], [7.363, 2.927, 19.214], [4.357, 2.857, 17.228], [3.286, 0.292, 19.34], [8.467, 4.423, 14.34], [5.12, 7.96, 20.707], [6.871, 8.598, 17.104], [3.006, 8.71, 16.457], [10.368, 6.072, 19.278], [0.439, 0.069, 15.484], [4.906, 0.036, 17.574], [6.796, 0.139, 19.198], [2.972, 5.889, 19.053], [1.266, 6.723, 17.113], [9.39, 9.712, 15.085], [6.693, 6.124, 16.949], [8.917, 0.609, 21.04], [6.683, 5.323, 18.854], [5.658, 2.487, 11.315], [5.046, 3.475, 12.888]]}, "structure_after_r2SCAN": {"cell_angstrom": [10.5, 10.5, 30.0], "elements": "O O Si O O O O O O O Si O O O Si Si O O Si Si O O Si Si O O Si O Si Si O Si Si Si Si Si O Si Si O Si O Si O O O O O Si O O O O O O Si O O O O O O O Si O O Si O O O O O Hf O O Hf O O O O O Hf Hf Hf O Hf O O O O Hf O O O Hf O O Hf Hf O O O O O O O Hf O O O Hf Hf Hf O O O O O O O O Hf O O O Hf Hf Hf O Hf O Hf O O Hf O O O O Hf Hf Hf O O Nb Nb O Mo O O Nb O Mo O O O O O O O O O O O O O O Nb Nb O O O Nb", "tags": "01011101001011010000100101111100011100000000010100001111011111011111100021121221221111222221221111221121121221112112212122112112122221121122122111111111111111111111111111111", "positions_angstrom": [[8.918, 8.432, 8.36], [3.43, 0.532, 11.962], [9.775, 1.052, 7.127], [7.963, 1.887, 10.371], [10.518, 6.407, 9.375], [5.968, -0.034, 10.88], [4.837, 8.443, 7.958], [9.439, 6.204, 12.873], [6.283, 1.078, 8.574], [0.777, 1.049, 6.539], [5.83, 6.515, 13.597], [5.702, 6.305, 5.53], [0.925, 0.06, 10.834], [4.702, 6.335, 9.878], [7.134, 6.383, 6.402], [1.876, -0.001, 12.185], [3.78, 4.45, 5.275], [2.109, 9.531, 5.415], [1.842, 8.138, 6.256], [5.511, 2.351, 7.929], [3.79, 2.972, 14.215], [2.535, 3.349, 7.229], [4.111, 5.93, 5.926], [8.872, 3.239, 10.328], [6.579, 3.515, 7.706], [9.296, 8.786, 13.202], [0.516, 1.339, 9.901], [2.664, 6.676, 11.391], [8.574, 7.529, 12.474], [9.442, 7.459, 9.536], [4.159, 5.885, 7.55], [8.142, 3.76, 7.428], [2.794, 3.078, 8.798], [0.337, 2.271, 13.909], [3.432, 5.481, 10.559], [9.26, 4.6, 12.968], [8.94, 2.442, 6.827], [2.239, 0.499, 6.113], [9.228, 8.556, 6.77], [8.087, 7.658, 6.0], [5.133, 6.892, 8.393], [8.111, 5.044, 6.403], [3.501, 2.99, 5.964], [4.367, 2.756, 8.997], [4.866, 2.257, 6.454], [10.354, 2.636, 10.606], [2.849, 6.98, 5.607], [5.049, 6.552, 17.413], [3.508, 9.333, 8.288], [3.264, 0.193, 7.394], [6.653, 6.576, 7.945], [2.259, 8.384, 7.825], [8.631, 7.811, 10.862], [0.11, 3.679, 13.125], [3.888, 4.398, 11.69], [4.434, 10.045, 11.115], [0.204, 7.961, 6.313], [2.572, 4.526, 9.56], [9.381, 1.774, 14.558], [4.237, 6.953, 13.513], [4.542, 8.602, 11.765], [1.116, 1.124, 13.07], [8.663, 4.085, 8.939], [6.456, 1.374, 10.258], [3.558, 9.84, 9.777], [8.508, 4.174, 11.589], [3.317, 7.771, 12.404], [1.918, 1.868, 9.324], [2.137, 8.932, 12.701], [9.102, 10.183, 6.518], [2.8, 1.732, 5.182], [9.939, 0.973, 8.747], [10.244, 7.432, 24.234], [5.141, 9.191, 14.973], [6.763, 1.286, 16.42], [6.744, 2.184, 24.237], [1.512, 0.274, 21.136], [1.497, 3.477, 24.608], [3.244, 0.709, 22.847], [8.235, 4.721, 20.888], [10.242, 8.683, 22.651], [3.244, 2.182, 24.235], [5.825, 1.617, 18.204], [0.018, 6.923, 20.839], [9.082, -0.072, 16.982], [8.703, 4.214, 18.62], [8.494, 1.038, 24.661], [3.244, 5.96, 22.849], [6.745, 5.959, 22.848], [8.492, 8.727, 24.609], [8.494, 4.846, 23.136], [6.35, 6.478, 15.121], [10.245, 5.961, 22.845], [1.493, 1.036, 24.659], [0.07, 1.454, 16.832], [1.445, 5.289, 21.094], [3.402, 8.1, 18.694], [0.022, 1.578, 20.77], [3.244, 7.433, 24.236], [4.993, 1.036, 24.66], [6.725, 4.065, 16.339], [5.926, 4.952, 13.13], [10.243, 0.71, 22.848], [4.809, 5.021, 21.049], [9.618, 7.908, 15.801], [4.994, 6.286, 24.661], [3.426, 6.649, 20.663], [6.743, 8.682, 22.652], [10.243, 3.434, 22.654], [1.656, 7.756, 20.648], [6.383, 3.96, 20.46], [8.812, 10.073, 19.011], [6.745, 7.432, 24.236], [1.931, 2.638, 20.35], [1.636, 3.237, 17.536], [4.99, 3.477, 24.609], [8.49, 3.479, 24.611], [3.314, 5.0, 16.107], [6.744, 0.71, 22.849], [8.631, 5.899, 17.251], [8.496, 6.286, 24.661], [4.994, -0.404, 23.136], [9.439, 8.169, 19.382], [2.251, 0.743, 16.863], [3.244, 3.433, 22.651], [3.335, 1.276, 20.766], [5.064, 9.26, 19.486], [1.492, -0.403, 23.133], [4.859, -0.133, 21.083], [4.994, 4.847, 23.136], [4.993, 8.727, 24.609], [8.492, -0.402, 23.136], [6.743, 3.432, 22.653], [4.924, 2.379, 19.942], [10.142, 7.242, 17.593], [1.492, 8.727, 24.607], [10.425, 0.889, 18.848], [9.182, 2.951, 16.988], [3.244, 8.681, 22.652], [10.244, 2.183, 24.237], [1.406, 4.215, 19.293], [1.493, 4.847, 23.136], [1.492, 6.286, 24.661], [10.118, 3.282, 19.673], [7.69, 2.757, 15.253], [2.998, 3.191, 16.075], [6.982, 7.349, 12.802], [6.285, 9.718, 16.077], [6.482, 2.438, 13.92], [1.208, 2.553, 15.245], [3.158, 6.641, 17.242], [0.973, 9.037, 17.875], [2.58, 9.665, 17.572], [7.576, 10.049, 14.792], [7.346, 2.688, 19.044], [4.358, 2.562, 17.114], [3.29, 0.029, 19.168], [8.418, 4.265, 14.307], [5.104, 7.626, 20.509], [6.955, 8.328, 16.982], [3.018, 8.412, 16.299], [10.364, 5.745, 19.112], [0.461, -0.072, 15.324], [4.921, -0.272, 17.425], [6.804, -0.149, 19.048], [2.969, 5.596, 18.937], [1.29, 6.407, 16.992], [9.425, 9.531, 14.994], [6.708, 5.893, 16.881], [8.904, 0.291, 20.872], [6.748, 5.12, 18.77], [5.653, 2.42, 11.243], [5.006, 3.354, 12.806]]}, "run_times": ["melt and quench of 2 cells with the learned potential PET-MAD, 64 runs (173 atoms): 2,499 to 8,274 s each on 4 vCPUs (AMD EPYC, Intel Xeon).", "r²SCAN relaxation, 127 runs (173 atoms): 129 to 1,338 s each on 16 vCPUs (AMD EPYC, Intel Xeon).", "HSE06 single point, 4 runs (173 atoms): 445 to 1,099 s each on 16 vCPUs (AMD EPYC, Intel Xeon)."]}